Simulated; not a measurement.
{"formula": "RbPuF5", "space_group": "P-1", "property": "orbital make-up of the electronic states", "method": {"name": "r²SCAN+U (U = 1 eV on Pu), with Löwdin's projections of the states", "program": "dft", "known_error": "We haven't tested it with a U on an f shell, and without a U another choice of orbitals often changes a share by 10 to 60% of itself, and typically moves a centre by 0.1 eV, or by 0.3 for an early metal's d and 0.7 for a metal's p."}, "notes": ["The DFT code projects the states on free atoms' orbitals, made orthogonal by Löwdin's method, and our own script averages over energy, so counts and shares are approximate.", "A shell's centre is the mean energy of the middle 80% of its filled states, over all its element's atoms, and its marks are the means around their 10% and 90% points. Its count includes its share of the bonds, so a formally empty shell has one too.", "What a shell has below the lowest energy that is counted, as in the 2s bands of N, O and F, is left out, so its count can be short.", "Energies are from the valence-band top, and states are counted down to −12 eV, or −17 for Rb 4p. A shell may have gaps between its marks, so its centre is a mean and needn't be a level. Weight in a distant band can pull a mark far out, and the centre too.", "The U lowers the filled states of the shell that it acts on and raises the empty ones, so these figures depend on its size.", "In reality the 5f states of Pu are much changed by spin–orbit coupling and by correlation, which are left out, so their figures are only a rough guide.", "The shares of the highest filled and the lowest empty state are means over any states that are degenerate with them. Those within 0.3 eV can differ, since a flatter band nearby can outweigh that state.", "The rest of the states lies in shells that aren't named, such as most elements' outer s, or in no orbital, as between the atoms. Most metals' empty p shells aren't projected on, so their neighbours' counts and shares take in part of that weight.", "The d shell of Pu is wide enough to take in part of the neighbours' states, so its weight in the filled states can be too high.", "These states are calculated without spin–orbit coupling, which would split Rb 4p.", "The remaining notes are on the crystal's structure and ground state.", "r²SCAN+U can choose the wrong magnetic order, or give one to a crystal that really has none."], "caution": "The crystal's structure or ground state is in some doubt; see the notes after the results.", "values": {"filled_shells": {"Rb 4p": {"electrons_per_atom": 6.0, "centre_eV": -7.88, "lower_mark_eV": -8.0, "upper_mark_eV": -7.5}, "Pu 6d": {"electrons_per_atom": 1.1, "centre_eV": -3.84, "lower_mark_eV": -4.7, "upper_mark_eV": -2.6}, "Pu 5f": {"electrons_per_atom": 4.6, "centre_eV": -1.23, "lower_mark_eV": -3.4, "upper_mark_eV": -0.3}, "F 2p": {"electrons_per_atom": 5.5, "centre_eV": -2.73, "lower_mark_eV": -4.2, "upper_mark_eV": -1.6}}, "shares_within_0.3_eV_of_the_valence_band_top_percent": {"Pu 5f": 68, "F 2p": 29, "the rest": 3}, "shares_within_0.3_eV_of_the_conduction_band_bottom_percent": {"Pu 5f": 93, "F 2p": 5, "the rest": 2}, "shares_of_the_highest_filled_state_percent": {"Pu 5f": 65, "F 2p": 33, "the rest": 2}, "shares_of_the_lowest_empty_state_percent": {"Pu 5f": 95, "F 2p": 3, "the rest": 2}, "other_spins_edge_below_the_valence_band_top_eV": 1.29, "other_spins_edge_above_the_conduction_band_bottom_eV": 0.96, "top_and_bottom_have_opposite_spins": false}, "structure": {"cell": {"a": 3.956, "b": 7.04, "c": 8.691, "alpha": 84.28, "beta": 89.63, "gamma": 76.9}, "sites": [["Rb", "2i", 0.302, 0.4843, 0.2453], ["Pu", "1a", 0, 0, 0], ["Pu", "1b", 0, 0, 0.5], ["F", "2i", 0.0405, 0.8929, 0.2577], ["F", "2i", 0.1154, 0.7195, 0.9069], ["F", "2i", 0.1343, 0.6852, 0.5409], ["F", "2i", 0.4355, 0.1626, 0.9291], ["F", "2i", 0.462, 0.0901, 0.3729]], "relaxed_in": "r²SCAN+U (U = 1 eV on Pu)", "starting_structure": "a calculated one from the Alexandria database"}, "ground_state": {"method": "r²SCAN+U", "program": "dft", "energy_above_hull_meV_per_atom": 16, "magnetic_order": "ferromagnetic", "kind_of_order_is_decided_in_this_method": false}, "notes_on_the_results": {"notes": ["The highest energy at which Rb 4p holds most of the states is −7.66 eV, and the next band begins 2.75 eV above that.", "The remaining notes are on the crystal's structure and ground state.", "The crystal's relaxation began in space group C2/c with 14 atoms in the primitive cell, and didn't keep that symmetry.", "The ground state's moments on plutonium are the spins alone, without the orbital moments that spin–orbit coupling brings. The real moments on plutonium, and their order, may be quite different, or they may vanish.", "The magnetic order is undecided, since the lowest states are too close to rank with confidence.", "The magnetic order is in doubt, since the runs that ranked the orders may have filled the orbitals differently.", "The electrons with a U may settle in several states, and this is the lowest that a search found in this cell. An order of f orbitals can distort a crystal far more here than it really does."]}, "run_times": {"this_property": ["r²SCAN+U single point with density of states (14 atoms, 84 k-points, 840-point k-mesh for the density of states, spin-polarised): 91 s on 16 vCPUs (AMD EPYC)."]}}